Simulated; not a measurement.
{"formula": "BaSrZn2In2", "space_group": "P-3m1", "property": "plasma frequency and Fermi velocity", "method": {"name": "r²SCAN", "program": "The DFT code and BoltzTraP2 26.3.1", "known_error": "In our tests on 28 metals, its plasma frequencies missed the measured ones by 13% in the median and were mostly too high, most of all in the magnets Fe and FeSn, at 1.7 and 2.6 times the measured."}, "notes": ["BoltzTraP2 interpolated the bands from 348 irreducible k-points. The sums over the Fermi surface are at 300 K, without spin–orbit coupling. The plasma frequency is Drude's, unscreened. All electrons are taken to have one mean free path λ, which isn't calculated. Correlations that make electrons heavier are left out."], "structure": {"cell": {"a": 4.907, "c": 8.355}, "sites": [["Ba", "1a", 0, 0, 0], ["Sr", "1b", 0, 0, 0.5], ["Zn", "2d", "1/3", "2/3", 0.2963], ["In", "2d", "1/3", "2/3", 0.7121]], "relaxed_in": "r²SCAN", "starting_structure": "a calculated one from the Alexandria database"}, "values": {"plasma_frequency_eV": 3.22, "rms_fermi_velocity_1e5_m_per_s": 5.7, "resistivity_times_mean_free_path_1e-16_ohm_m2": 29.1, "lowest_plasma_frequency_eV": 3.12, "highest_plasma_frequency_eV": 3.26, "resistivity_times_mean_free_path_along_best_axis_1e-16_ohm_m2": 28.8, "resistivity_times_mean_free_path_along_worst_axis_1e-16_ohm_m2": 29.5}, "ground_state": {"method": "r²SCAN", "program": "dft", "energy_above_hull_meV_per_atom": 34, "magnetic_order": "none"}, "notes_on_the_results": {"notes": ["The plasma frequency is 3.26 eV in the ab plane and 3.12 along c, with a root mean square of 3.22. On their own k-mesh, these sums have 0.35 states per eV and atom at the Fermi level.", "The resistivity times λ is 28.8 × 10⁻¹⁶ Ω m² in the ab plane and 29.5 along c, with a harmonic mean of 29.1."]}, "run_times": {"this_property": ["r²SCAN single point with band energies, 2 runs (6 atoms, 320 k-points): 14 s (bands at 161 k-points) and 15 s (bands at 54 k-points) on 4 vCPUs (AMD EPYC).", "r²SCAN single point with band energies, 3 runs (6 atoms, 320 k-points): from 8 s (bands at 348 k-points) to 11 s (bands at 320 k-points) on 16 vCPUs (AMD EPYC), summing to 28 s.", "BoltzTraP2, band interpolation and Boltzmann transport, 3 runs (6 atoms, 6 bands): from 5 s (54 irreducible k-points) to 11 s (348 irreducible k-points) on 4 vCPUs (AMD EPYC), summing to 24 s.", "Together these used 11 vCPU-minutes."]}}